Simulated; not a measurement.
{"step": "Al(N(CH3)2)(C2H5)2* → Al(C2H5)2* + N(CH3)2*", "face": "Al₃Ti(110)", "about": "Part of a network of reactions for the thermal atomic layer deposition of Al3Ti on itself. The slab was cut from the crystal at rev-vdW-DF2's lattice (a = 3.833, c = 8.610 Å), and is 8.1 Å thick, with its lowest 57% of atoms held and Al outermost. In rev-vdW-DF2 it had the lowest surface energy of 23 endings of 9 low-index faces that aren't polar, each in its smallest cell, at chemical potentials midway between those of the film's equilibria with its two neighbouring solids. In rev-vdW-DF2's tests of this slab with Cl, CO and an adatom, a finer k-mesh than the energies' moved an energy of adsorption by up to 0.03 eV (1.9%), a wider cell (where the site was the same) by 0.007 eV (0.5%), and more held layers by 0.07 eV (4.5%), where the percentages are of those energies' mean size.", "method": "Plane-wave PAW DFT in our DFT code. rev-vdW-DF2 made the structures and vibrations, from starts that learned potentials proposed, and r²SCAN+rVV10, optB88-vdW and RPBE are single points on those structures. optB88-vdW is close kin to rev-vdW-DF2, so their agreement shows little, and RPBE has no dispersion, so it binds large fragments too weakly. A star marks what is adsorbed. Each fragment is alone in its cell on a clean face, where a film that grows is crowded and rough. Energies are electronic, with no zero-point energy unless they say so. The slab is Al66Ti18, with its lowest 48 atoms held, in a cell of 1.40 nm² by 27.5 Å, with a dipole correction. Its k-mesh is 2×2 shifted for structures and 3×3 shifted for energies, which are extrapolated from a Gaussian smearing of 0.2 eV. Each energy had a search for lower electronic states. rev-vdW-DF2's also tested for a magnet, and the other methods have spin only where it found one. Wavenumbers are with the slab held still, so by the reduced mass the stretch of a bond to one of its atoms is too low, by up to about half where that atom is much the lighter. Reactants and products are each at their lowest found, and apart, from runs that aren't among those timed here. Free molecules and solids were relaxed in rev-vdW-DF2 too, in cells and meshes of their own, and each method has one cutoff for them and the slab. Atoms count as bonded within 1.22 times the sum of their covalent radii plus 0.1 Å, and hollows of different stacking aren't told apart.", "search": "The learned potential PET-MAD began 54 scans and 120 guesses with the bonds half made, and refined the lowest, which it also tried at 72 other places. Another learned potential climbed from 32 copies of the lowest tops. DFT tried 3 of the lowest paths, and a lower one may exist. Moves between sites and conformers are taken to be faster than the step. One calculator jumped between all these structures, which is the likely cause of any warning on its trajectory's energy. This is a second and harder search, whose top is given in place of the first one's.", "known_errors": ["Against 15 barriers of small molecules on Ru, Rh, Ir and NiAl, derived from measurements (three are those of functionals that match molecular beams, one of them RPBE), the mean absolute error was 0.41 eV (46% of the mean size) in rev-vdW-DF2, 0.50 (55%) in r²SCAN+rVV10, 0.35 (39%) in optB88-vdW and 0.16 (18%) in RPBE. On average rev-vdW-DF2 put the 7 from the gas 0.56 eV (77%) too low, the 5 splittings on the surface 0.29 eV (31%) too low and the 3 recombinations 0.28 eV (22%) too high. In rev-vdW-DF2, 29 differences between them of over 0.2 eV (0.87 on average) were 58% off, and 86% had the right sign. So rev-vdW-DF2 missed our pass mark (0.2 eV and 25%, with differences under 50% off and 85% right in sign). RPBE met it. Trends between faces are barely tested. No measured case had a halogen, a precursor or a large ligand, or was on Mo or a silicide.", "In all 26 whole reactions that were checked against tabulated enthalpies (of metal halides, carbonyls and RuO₄), all four methods put the way from the gaseous precursor to the film too far uphill, by a mean 1.6 to 1.9 eV a molecule (47% to 57% of the mean size). Their spread doesn't show this error, and how it's shared among the steps is unknown.", "A random 162 steps were searched again on PET-MAD alone, about three times as hard and from another seed. In rev-vdW-DF2 its top was over 0.1 eV lower (about 14% of a typical barrier) in 24, and that much higher in 11. Only 10 of the lower ones were converged saddles that lead to the products, and those were at most 0.5 eV lower.", "As a test of the program alone, VASP made r²SCAN+rVV10 single points on the same structures for 1099 steps of smaller fragments without spin. Its barriers differed from our DFT code's by a mean 0.004 eV (0.6% of their mean size), and by at most 0.03."], "outcome": "The top is a saddle that was converged on DFT's forces, with a negative curvature along its mode. DFT relaxations from its two sides gave the structures before and after it. Those could stop at 0.05 eV/Å, so either may be a shelf and no true minimum.", "reaction_energy_eV": {"rev-vdW-DF2": 0.04, "r²SCAN+rVV10": 0.03, "optB88-vdW": 0.09, "RPBE": -0.15, "range": "0.24 eV, of values near zero (0.06 eV without RPBE)", "signs": "differ, but only by RPBE's"}, "in_rev-vdW-DF2": {"apart": {"Al(N(CH3)2)(C2H5)2*": "Al to 2 Al and 1 Ti; N to 1 Al", "Al(C2H5)2*": "Al to 4 Al and 1 Ti", "N(CH3)2*": "N to 2 Al"}, "along_the_path": {"before": {"eV_against_the_top_on_the_structures_mesh": -0.84, "parting_Al1–N20_Å": 2.01, "bonded": "Al to 2 Al and 1 Ti; N to 1 Al"}, "top": {"eV_against_the_top_on_the_structures_mesh": 0.0, "parting_Al1–N20_Å": 3.14, "bonded": "Al to 4 Al and 1 Ti; N to 1 Al"}, "after": {"eV_against_the_top_on_the_structures_mesh": -0.56, "parting_Al1–N20_Å": 3.89, "bonded": "Al to 4 Al and 1 Ti; N to 2 Al"}}, "at_the_top": {"bonds_to_the_slab_Å": {"Al1–Ti(s)": [2.86], "Al1–Al(s)": [2.94, 2.96, 2.97, 3.14], "N20–Al(s)": [1.88]}, "own_bonds_Å": {"Al1–C2": 2.03, "C2–C5": 1.54, "Al1–C9": 2.03, "C9–C12": 1.54, "C16–N20": 1.46, "N20–C21": 1.46}, "bader_charge_e": -0.89, "bader_charges_e": {"Al1": 1.39, "C2": -0.64, "C5": 0.01, "C9": -0.65, "C12": 0.04, "C16": 0.33, "N20": -1.38, "C21": 0.33}, "work_function_eV": {"clean": 4.3, "with_it": 4.09}, "d_band_centre_of_the_bonded_atoms_when_clean_eV": 1.23, "largest_move_of_a_slab_atom_Å": 0.21}}, "notes": ["No barrier was sought between the gas and its adsorbed state."], "run_times": ["a search for a fragment's poses with the learned potential PET-MAD (108 atoms): 5,720 s on 16 vCPUs (AMD EPYC 9755).", "a search for a step's saddles with the learned potential PET-MAD (108 atoms): 5,522 s on 16 vCPUs (AMD EPYC 9755).", "rev-vdW-DF2 search for a saddle and its ends in our DFT code, with the learned potential PET-MAD choosing the steps (108 atoms): 3,712 s on 16 vCPUs (Intel Xeon Platinum 8488C).", "rev-vdW-DF2 relaxation of a slab in our DFT code (84 atoms): 22 s on 16 vCPUs (AMD EPYC).", "rev-vdW-DF2 single point on a slab in our DFT code, with a search for lower electronic states, 3 runs (84 to 108 atoms): 15 to 345 s each on 16 vCPUs (AMD EPYC, Intel Xeon 6975P-C).", "r²SCAN+rVV10 single point on a slab in our DFT code, with a search for lower electronic states, 2 runs (84 to 108 atoms): 85 to 213 s each on 16 vCPUs (AMD EPYC, Intel Xeon 6975P-C).", "optB88-vdW single point on a slab in our DFT code, with a search for lower electronic states, 2 runs (84 to 108 atoms): 29 to 78 s each on 16 vCPUs (AMD EPYC, Intel Xeon 6975P-C).", "RPBE single point on a slab in our DFT code, with a search for lower electronic states, 2 runs (84 to 108 atoms): 21 to 68 s each on 16 vCPUs (AMD EPYC, AMD EPYC 9755).", "searches for saddles and their ends with a learned potential, and not DFT (108 atoms): 47 s on one shared H100.", "rev-vdW-DF2 force constants of an adsorbate by finite differences in our DFT code, 4 runs (108 atoms): 633 to 1,185 s each on 16 vCPUs (Intel Xeon 6975P-C, Intel Xeon Platinum 8488C)."]}